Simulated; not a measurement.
{"formula": "TlTmTe2", "space_group": "R-3m", "property": "relaxed structure and formation energy", "method": {"name": "r²SCAN+rVV10", "program": "our DFT code", "known_error": "On compounds with a large volume per atom in our tests, it missed measured formation enthalpies by 0.06 eV per atom and volumes by 1.7% on average. Its competing phases and elements may have used one too. Put on one zero, their energies agreed within 0.13 meV per atom in nine of ten, but about one magnetic run in fifty ended in another state."}, "notes": ["A learned potential took the relaxation's first steps, and DFT finished it. No distortion of lower symmetry was looked for, except any that an order of spins or orbitals brings, so the crystal may be unstable against one.", "The values with spin–orbit coupling rest on a further run, with no atom moved. All the others leave it out. In our tests on six compounds, our DFT code and VASP differed by 0.01 eV per atom on average in the coupling's effect on the formation energy.", "The hull is built from a list of measured and predicted phases of these elements, in the same method. Most of those were relaxed by a learned potential and then loosely by DFT, which in a few left the potential's cell as it was.", "Our list of phases has no other structure of this formula, so none was compared.", "Tm is calculated as trivalent, with its 4f electrons held in the core, so their moment and levels are left out. Its PAW file is pslibrary's, regenerated with an added f projector that was set by agreement with VASP.", "Holding 4f in the core leaves false steps in formation energy from one lanthanide to the next. The energy above the hull mostly cancels these steps. A frozen 4f shell overstates the lanthanides' contraction. In our r²SCAN tests against measured cells, insulators' volumes were typically 2% too large with Pr or Nd and 1 to 2% too small with Dy to Tm, against 0.5% too large with Y, La or Lu. Tm's empty 4f level may really lie below the conduction band, and narrow the gap.", "Without spin–orbit coupling, a narrow gap in r²SCAN+rVV10 of a compound of Sb, Te, Hg or Tl can be too wide as well as too narrow.", "With spin–orbit coupling a gap in r²SCAN+rVV10 is usually too narrow, so it needn't be nearer the real one than the gap without.", "Its values with spin–orbit coupling are our DFT code's without it, plus the changes that VASP finds in r²SCAN, since our DFT code can't add it with our PAW files that hold 4f electrons in the core."], "structure": {"cell": {"a": 4.355, "c": 24.28}, "sites": [["Tl", "3a", 0, 0, 0], ["Tm", "3b", 0, 0, 0.5], ["Te", "6c", 0, 0, 0.2373]], "relaxed_in": "r²SCAN+rVV10", "before_relaxation": {"source": "a calculated one from the Materials Project", "space_group": "R-3m", "cell": {"a": 4.406, "c": 24.377}, "sites": [["Tl", "3a", 0, 0, 0], ["Tm", "3b", 0, 0, 0.5], ["Te", "6c", 0, 0, 0.2366]]}}, "values": {"formation_energy_eV_per_atom": -1.209, "energy_above_hull_meV_per_atom": 0, "band_gap_eV": 0.76, "gap_is_direct": false, "least_direct_gap_eV": 1.73, "density_g_per_cm3": 7.85, "volume_Å3_per_atom": 33.23, "magnetic_order_without_4f_moments": "none", "formation_energy_with_spin_orbit_eV_per_atom": -1.171, "band_gap_with_spin_orbit_eV": 0.62, "least_direct_gap_with_spin_orbit_eV": 1.5, "dimensions_of_bonding": 3, "is_polar": false, "nearest_neighbours_Å": {"Tm–Te": 3.04, "Tl–Te": 3.43}, "neighbours": {"Tl": "6 Te at 3.43 Å [TlTe₆ octahedron, angles 79 to 101°]", "Tm": "6 Te at 3.04 Å [TmTe₆ octahedron]", "Te": "3 Tm at 3.04 Å and 3 Tl at 3.43 Å"}, "lowest_mixture_of_other_formulas": [{"formula": "Tm2Te3", "space_group": "Fddd", "share_of_atoms": 0.556, "formation_energy_eV_per_atom": -1.635, "structure_is_from": "the Materials Project"}, {"formula": "Tl9TmTe6", "space_group": "I4/m", "share_of_atoms": 0.444, "formation_energy_eV_per_atom": -0.563, "structure_is_by_analogy": true}], "energy_above_that_mixture_meV_per_atom": -51}, "measured": ["Measured: density 7.58 g/cm³ (α-NaFeO2 type, X-ray density)."], "notes_on_the_results": {"notes": ["Through its 6 Te, Tl shares edges with 6 Tl and 6 Tm, and corners with 6 Tm. Through its 6 Te, Tm shares edges with 6 Tl and 6 Tm, and corners with 6 Tl.", "The formation energy is relative to hcp Tl, hcp Tm (taken without spin, though weak 5d moments would lower that metal by about 25 meV per atom in r²SCAN with 4f frozen) and trigonal Te.", "The relaxed crystal is itself among the listed phases, one from the Materials Project, and the Materials Project or the COD lists a sample in its space group.", "No moments survive from a start with parallel spins.", "The band gap is indirect, from the zone-boundary point k = (0, 0, 1.5) to a point near k = (0, 0.45, 1.44). The least direct gap lies at the zone-boundary point k = (0, 0, 1.5). Here k is in the reciprocal axes of the conventional cell.", "In VASP's r²SCAN, the gap with spin–orbit coupling is 0.66 eV, against 0.79 eV without it. Its band edges weren't searched for again with spin–orbit coupling, so its gap with that may be too wide."]}, "run_times": {"relaxation_and_ground_state": ["Our DFT code, r²SCAN+rVV10 single point (4 atoms, 81 k-points, spin-polarised): 6 s on 4 vCPUs (Intel Xeon).", "Our DFT code, r²SCAN+rVV10 relaxation, 2 runs (4 atoms): 10 s (338 k-points, 2 steps) and 11 s (81 k-points, 5 steps) on 4 vCPUs.", "Our DFT code, r²SCAN+rVV10 single point with band energies, 3 runs (4 atoms, 196 k-points): from 5 s (bands at 11 k-points) to 8 s (bands at 14 k-points) on 4 vCPUs, summing to 21 s."]}}